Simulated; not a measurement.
{"formula": "K2Cr2PuS6", "space_group": "C2/m", "property": "magnetic ordering temperature, exchange couplings and magnons", "method": {"name": "r²SCAN fit to collinear orders' energies, with a classical Monte Carlo", "program": "The DFT code and UppASD 6.0.2", "known_error": "On insulators in our tests, it came within a quarter of the measured ordering temperature for 8 of 17, and was mostly too high."}, "notes": ["These values belong to the calculated collinear order, which may well not be the real one, and another order would have others.", "The couplings are from the energies of collinear orders, with the relaxed crystal held. 20 runs were made, in cells of up to 22 atoms. The k-meshes have 36 to 80 points.", "The Curie–Weiss temperature is much rougher than an ordering temperature, and can have the wrong sign where couplings compete.", "For Cr, Mn, Fe and Ni, r²SCAN's couplings are about 1.2 to 2.2 times too strong (judging by Alaei et al., arXiv:2504.15764). Classical spins order too low, which partly hides that in the temperature.", "The remaining notes are on the crystal's structure and ground state.", "A partly filled 5f shell has several states in r²SCAN, and a calculation can end in one that is up to 0.1 eV per atom above the lowest, with another gap and another ranking of the magnetic orders.", "r²SCAN puts the filled 5f levels of plutonium too high and the empty ones too low, so the real gap may be much wider than r²SCAN's.", "r²SCAN can choose the wrong magnetic order, or give one to a crystal that really has none."], "caution": "Some of these results are doubtful; see the notes after them.", "values": {"curie_temperature_K": null}, "structure": {"cell": {"a": 6.267, "b": 11.203, "c": 7.739, "beta": 105.43}, "sites": [["K", "4g", 0, 0.1616, 0], ["Cr", "4h", 0, 0.3344, 0.5], ["Pu", "2c", 0, 0, 0.5], ["S", "4i", 0.3039, 0, 0.3128], ["S", "8j", 0.2357, 0.1821, 0.6807]], "relaxed_in": "r²SCAN", "starting_structure": "a calculated one from the Alexandria database"}, "ground_state": {"method": "r²SCAN", "program": "dft", "energy_above_hull_meV_per_atom": 10, "magnetic_order": "ferromagnetic", "kind_of_order_is_decided_in_this_method": false}, "notes_on_the_results": {"notes": ["Because of the f moments of Pu, none of the figures below is given as a value.", "They are fitted to E = −Σ J e·e over pairs of unit vectors, so a positive J favours parallel spins. There are 11 couplings, out to 7.7 Å, which take in those of longer bonds. Of the couplings, 3 are too small to tell from none, and taken as none. The fit has no separate term for 2 bonds within that reach, the shortest at 7.46 Å, so their couplings are either missing or taken in by others. The fit misses the energies by 0.23 meV per spin, where those energies span 64 meV per spin. The spins are Cr 3.0 and Pu 4.0 μB, by the orders' net moments. Spin–orbit coupling is left out, and the functional describes the f moments of Pu badly, so what follows may be far from the truth.", "The chief couplings in meV, each with the first atom's number of such neighbours: Cr–Pu +15.9 (2 at 3.64 Å), +6.1 (1 at 3.75 Å), −0.8 (2 at 7.30 Å); Cr–Cr +13.0 (2 at 3.66 Å), +1.7 (1 at 3.71 Å), −3.3 (2 at 6.27 Å), +1.5 (4 at 6.42 Å), +7.2 (2 at 7.28 Å).", "All of one atom's couplings add up to: Cr +77.5, Pu +72.3 meV.", "In the model this order is stable against every small turn, so no spiral, canting or other order lies lower.", "In a classical Monte Carlo (UppASD) it orders at 152 K, against 293 K in mean field. In one direction its order has next to no stiffness, since its layers or chains are hardly coupled or since couplings cancel, and a lone layer or chain of such spins never quite orders. So the Monte Carlo's figure is only an estimate: the temperature at which the order spreads across the finite sample that was simulated, or across one of its layers. Whether and where the real crystal orders would depend on its anisotropy and on quantum fluctuations, which are left out. The Curie–Weiss temperature is +282 K for these classical spins.", "Magnons, by UppASD's linear spin-wave theory without anisotropy: their band is 80 meV wide, and some spins twist almost freely, at least in one direction, so no stiffness is given for the long waves.", "With the same couplings, quantum spins that all had one S would have mean-field and Curie–Weiss temperatures (S + 1)/S times as large as these classical ones. But the model's moments differ in size, and if the real spins do too, no such factor holds.", "The remaining notes are on the crystal's structure and ground state.", "The ground state's moments on plutonium are the spins alone, without the orbital moments that spin–orbit coupling brings. The real moments on plutonium, and their order, may be quite different, or they may vanish.", "The magnetic order is undecided, since the lowest states are too close to rank with confidence."]}, "run_times": {"this_property": ["r²SCAN single point, 17 runs (22 atoms, spin-polarised): from 40 s to 7.3 min (both of those: 36 k-points) on 16 vCPUs, summing to 40 min.", "r²SCAN single point, 3 runs (11 atoms, 80 k-points, spin-polarised): 1.8 to 3.4 min each on 4 vCPUs (Intel Xeon), summing to 7.3 min.", "UppASD, classical Heisenberg Monte Carlo temperature scan with the model's ground state and spin waves (3 spins and 21 couplings per cell, supercells of some thousands of spins): 41 s on 16 vCPUs (Intel Xeon).", "Together these used 11 vCPU-hours."]}}